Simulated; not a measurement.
{"formula": "Ca2CuAl3", "space_group": "P6_3/mmc", "property": "orbital make-up of the electronic states", "method": {"name": "r²SCAN, with Löwdin's projections of the states", "program": "our DFT code", "known_error": "In our tests on 61 crystals, our DFT code and VASP agreed within 0.05 eV on a centre and 1 point on a share nine times in ten, but another choice of orbitals often changes a share by 10 to 60% of itself, and typically moves a centre by 0.1 eV, or by 0.3 for an early metal's d and 0.7 for a metal's p."}, "notes": ["Our DFT code projects the states on free atoms' orbitals, made orthogonal by Löwdin's method, and our own script averages over energy, so counts and shares are approximate.", "A shell's centre is the mean energy of the middle 80% of its filled states, over all its element's atoms, and its marks are the means around their 10% and 90% points. Its count includes its share of the bonds, so a formally empty shell has one too.", "Energies are from the Fermi level, and states are counted down to −12 eV, or −17 for Al 3p. A shell may have gaps between its marks, so its centre is a mean and needn't be a level. Weight in a distant band can pull a mark far out, and the centre too.", "Densities of states are of both spins, and are converged to about 5%, except beside narrow peaks and in dips. Those at the Fermi level are averaged over about 0.1 eV, so beside a steep edge they take in its tail.", "The rest of the states lies in shells that aren't named, such as most elements' outer s, or in no orbital, as between the atoms. Most metals' empty p shells aren't projected on, so their neighbours' counts and shares take in part of that weight.", "The empty d shell of Ca is projected on for the shares, and not for the counts.", "The d shell of Ca is wide enough to take in part of the neighbours' states, so its weight at the Fermi level can be too high."], "values": {"filled_shells": {"Cu 3d": {"electrons_per_atom": 9.7, "centre_eV": -3.32, "lower_mark_eV": -3.9, "upper_mark_eV": -2.8}, "Al 3p": {"electrons_per_atom": 2.8, "centre_eV": -2.65, "lower_mark_eV": -6.2, "upper_mark_eV": -0.6}}, "states_at_the_fermi_level_per_eV_per_atom": 0.31, "mean_states_per_eV_per_atom_in_ranges_from_the_fermi_level": {"−1.5 to 0 eV": 0.45, "−0.3 to 0 eV": 0.36, "0 to 0.3 eV": 0.38, "0 to 1.5 eV": 0.49}, "shares_at_the_fermi_level_percent": {"Al 3p": 43, "Ca 3d": 34, "Cu 3d": 5, "the rest": 18}, "states_at_the_fermi_level_per_eV_per_atom_of_its_element": {"Ca 3d": 0.31, "Cu 3d": 0.091, "Al 3p": 0.27}}, "structure": {"cell": {"a": 5.619, "c": 8.747}, "sites": [["Ca", "4f", "1/3", "2/3", 0.0616], ["Cu", "2a", 0, 0, 0], ["Al", "6h", 0.8359, 0.6718, 0.25]], "relaxed_in": "r²SCAN", "starting_structure": "a calculated one from the Alexandria database"}, "ground_state": {"method": "r²SCAN", "program": "our DFT code", "energy_above_hull_meV_per_atom": 9, "magnetic_order": "none"}, "notes_on_the_results": {"notes": ["Within 1.5 eV of the Fermi level the density of states, per eV and atom and averaged over about 0.1 eV, is highest (0.68) at +1.15 eV. Within 1.5 eV of the Fermi level it is lowest (0.31) at the Fermi level."]}, "run_times": {"this_property": ["Our DFT code, r²SCAN single point with density of states, 2 runs (12 atoms, 196 k-points, 1,568-point k-mesh for the density of states): 15 s each on 16 vCPUs (AMD EPYC).", "Of these, the runs added for the analysis of the shells (methods run: r²SCAN) used 4.0 vCPU-minutes.", "Of these, the runs added for the analysis of the Fermi level (methods run: r²SCAN) used 4.0 vCPU-minutes.", "A calculation may also rest on runs that weren't added for it."]}}